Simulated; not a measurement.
{"formula": "Ta4RhIr3", "space_group": "Pmmm", "property": "orbital make-up of the electronic states", "method": {"name": "r²SCAN, with Löwdin's projections of the states", "program": "our DFT code", "known_error": "In our tests on 61 crystals, our DFT code and VASP agreed within 0.05 eV on a centre and 1 point on a share nine times in ten, but another choice of orbitals often changes a share by 10 to 60% of itself, and typically moves a centre by 0.1 eV, or by 0.3 for an early metal's d and 0.7 for a metal's p."}, "notes": ["Our DFT code projects the states on free atoms' orbitals, made orthogonal by Löwdin's method, and our own script averages over energy, so counts and shares are approximate.", "A shell's centre is the mean energy of the middle 80% of its filled states, over all its element's atoms, and its marks are the means around their 10% and 90% points. Its count includes its share of the bonds, so a formally empty shell has one too.", "Energies are from the Fermi level, and states are counted down to −12 eV, or −17 for Ta 5d. A shell may have gaps between its marks, so its centre is a mean and needn't be a level. Weight in a distant band can pull a mark far out, and the centre too.", "Densities of states are of both spins, and are converged to about 5%, except beside narrow peaks and in dips. Those at the Fermi level are averaged over about 0.1 eV, so beside a steep edge they take in its tail.", "The rest of the states lies in shells that aren't named, such as most elements' outer s, or in no orbital, as between the atoms. Most metals' empty p shells aren't projected on, so their neighbours' counts and shares take in part of that weight.", "These states are calculated without spin–orbit coupling, which would split Ir 5d and Ta 5d."], "structure": {"cell": {"a": 3.836, "b": 4.058, "c": 8.111}, "sites": [["Ta", "1a", 0, 0, 0], ["Ta", "1c", 0, 0, 0.5], ["Ta", "2r", 0, 0.5, 0.2507], ["Rh", "1f", 0.5, 0.5, 0], ["Ir", "1h", 0.5, 0.5, 0.5], ["Ir", "2s", 0.5, 0, 0.2486]], "relaxed_in": "r²SCAN", "starting_structure": "a calculated one from the Alexandria database"}, "values": {"filled_shells": {"Ta 5d": {"electrons_per_atom": 3.9, "centre_eV": -2.88, "lower_mark_eV": -5.7, "upper_mark_eV": -0.4}, "Rh 4d": {"electrons_per_atom": 8.2, "centre_eV": -3.12, "lower_mark_eV": -5.2, "upper_mark_eV": -1.2}, "Ir 5d": {"electrons_per_atom": 7.9, "centre_eV": -3.43, "lower_mark_eV": -5.5, "upper_mark_eV": -1.2}}, "states_at_the_fermi_level_per_eV_per_atom": 0.7, "mean_states_per_eV_per_atom_in_ranges_from_the_fermi_level": {"−1.5 to 0 eV": 0.87, "−0.3 to 0 eV": 0.75, "0 to 0.3 eV": 0.66, "0 to 1.5 eV": 0.54}, "shares_at_the_fermi_level_percent": {"Ta 5d": 62, "Ir 5d": 19, "Rh 4d": 6, "the rest": 12}, "states_at_the_fermi_level_per_eV_per_atom_of_its_element": {"Ta 5d": 0.86, "Rh 4d": 0.36, "Ir 5d": 0.36}}, "ground_state": {"method": "r²SCAN", "program": "our DFT code", "energy_above_hull_meV_per_atom": 18, "magnetic_order": "none"}, "notes_on_the_results": {"notes": ["Within 1.5 eV of the Fermi level the density of states, per eV and atom and averaged over about 0.1 eV, is highest (1.03) at −0.75 eV. Within 1.5 eV of the Fermi level it is lowest (0.41) at +0.90 eV."]}, "run_times": {"this_property": ["Our DFT code, r²SCAN single point with density of states (8 atoms, 405 k-points, 2,176-point k-mesh for the density of states): 23 s on 16 vCPUs (AMD EPYC)."]}}